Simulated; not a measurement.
{"formula": "RbBBr3", "space_group": "Pnnm", "property": "refractive index and optical absorption", "method": {"name": "r²SCAN+rVV10 by independent particles, moved to HSE06's gap, without excitons, local fields, phonons or spin–orbit coupling", "program": "dft", "known_error": "In our tests on 54 crystals with direct gaps over 1.2 eV, it missed the refractive index measured below the gap by 3% on average, while Abbe numbers were about a quarter too high, and absorption near the edge was often only half the measured."}, "notes": ["The onsets rest on HSE06's gap, which is too narrow in such halides, and leave out excitons, which lower a real edge and so take back part of that error. In our tests on five, that gap lay from 1.5 eV under the measured edge of absorption to 0.3 above it.", "Coordinates of k are in the reciprocal axes of the conventional cell.", "The remaining notes are on the crystal's structure and ground state.", "The gap of a halide in r²SCAN+rVV10 is typically 25 to 35% too narrow, by our tests."], "values": {"refractive_index_at_long_wavelengths": 1.81, "electronic_permittivity": 3.28, "refractive_index_at_589_nm": 1.84, "refractive_index_at_589_nm_by_polarisation": {"along a": 1.8, "along b": 1.84, "along c": 1.88}, "birefringence_at_long_wavelengths": 0.07, "birefringence_at_589_nm": 0.076, "abbe_number": 37, "onset_of_direct_absorption_at_1_per_μm_eV": 5.43, "onset_above_band_gap_eV": 0.17, "onset_of_direct_absorption_at_10_per_μm_eV": 5.69, "direct_absorption_at_589_nm_per_μm": 0, "efficiency_of_an_ideal_solar_cell_0.5_μm_thick_by_direct_absorption_percent": 0.0}, "structure": {"cell": {"a": 7.623, "b": 10.371, "c": 7.153}, "sites": [["Rb", "4g", 0.0153, 0.248, 0], ["B", "4g", 0.4081, 0.5461, 0], ["Br", "4g", 0.4683, 0.7398, 0], ["Br", "8h", 0.2449, 0.0101, 0.268]], "relaxed_in": "r²SCAN+rVV10", "starting_structure": "a calculated one from the Alexandria database"}, "ground_state": {"method": "r²SCAN+rVV10", "program": "dft", "energy_above_hull_meV_per_atom": 6, "magnetic_order": "none"}, "notes_on_the_results": {"notes": ["Every transition is moved up by 0.79 eV, which makes the least direct gap 5.42 eV, as in HSE06. The band gap in HSE06 is 5.26 eV, and without phonons nothing is absorbed between the two.", "The transition across r²SCAN+rVV10's least direct gap, at the zone-boundary point k = (0.5, 0.5, 0), is allowed: its Kane energy 2|p|²/m is 1.02 eV, as a mean over polarisations (2.1 along a, 0.99 along b and 0.00 along c). Several states lie at each end, and the Kane energy is summed over those at one end.", "Some polarisation reaches 1 per μm at 5.42 eV, and at 5.63 eV all of them do, a spread of 0.21 eV. By axis, it is first reached at 5.42 eV along a, 5.43 eV along b and 5.63 eV along c.", "Up to 12 eV, the mean ε₂, smoothed by 0.1 eV, has peaks of 1.2 at 5.9 eV and 6.6 at 9.2 eV.", "The remaining notes are on the crystal's structure and ground state.", "The crystal's relaxation began in space group P2_1/c with 20 atoms in the primitive cell, and ended within 0.03 Å of the higher symmetry of space group Pnnm."]}, "run_times": {"this_property": ["HSE06 single point with band energies (20 atoms, 12 k-points, bands at 7 k-points): 14 s on 16 vCPUs (AMD EPYC).", "r²SCAN+rVV10 single point with independent-particle optics (20 atoms, 36 k-points, 18-point k-mesh for the optics, 166 bands, k·p interpolation between the k-points): 23 s on 16 vCPUs (AMD EPYC).", "r²SCAN+rVV10 single point with independent-particle optics (20 atoms, 36 k-points, 1 k-point for the optics, 56 empty bands): 14 s on 16 vCPUs (AMD EPYC).", "Together these used 14 vCPU-minutes."]}}